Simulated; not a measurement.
{"material": "amorphous SiO₂/largely crystalline HfO₂ with an oxide layer of 50% Lu and 50% V", "family": "dipole layers between amorphous silica and largely crystalline hafnia", "design": {"dopant": "V", "codopant": "Lu", "share": 50}, "added_cations_1e14_per_cm2": {"Lu": 3.63, "V": 3.63}, "method": "Learned potentials made this structure. NEP89 quenched the two films, and PET-MAD relaxed them, and then, with every mass set to 25 u, melted the middle of the stack at 5000 K, held it at 3200 K for 4.5 ps, cooled it to 1400 K in 9 ps and then to 100 K, and relaxed it. r²SCAN at 500 eV (PAW, Γ point, dipole correction) then relaxed it for up to 12 steps, towards 0.12 eV/Å. Atoms tagged 0 stayed where the potentials put them, and those tagged 2 moved as one body. The undoped stacks' and crystalline oxides' values were calculated beforehand in the DFT code, with the same PAW files. A threshold shift is the vacuum step of a blank, which is the same stack with a layer of HfO₂, less this stack's.", "check_against_measurements": "This method missed its check: for six elements, differences between mean shifts were 0.32 V off, where 0.25 was allowed and predicting no change gives 0.44. That supports a large change's direction, and not its size. The other quantities are unchecked. No measured shift was compared for Lu. No measured shift was compared for V.", "limits": "There is no silicon channel, gate metal or fixed charge, and the layer was put at the interface by hand. The potentials have no explicit long-range electrostatics. PET-MAD's energies favour large dipoles more than r²SCAN's do, so it probably exaggerates differences between layers. The slab's free faces can set its gap. The melt's height is fixed by an assumed volume for each oxide, which the added thickness mostly repeats.", "note": "This is one small glass. Its step scatters from glass to glass by 0.6 to 1.2 V, depending on the layer, so only the mean of many is a prediction. A state's shares are as the DFT code divides it among the atoms, and another division would give other shares.", "zero_of_the_shifts": "The blank only adds HfO₂ to HfO₂, which should shift nothing, yet its vacuum step lies 0.26 ± 0.05 V from that of the stack with no layer, for an unknown cause. So the zero of these shifts is unsure by about that much, and those from the blank were mostly more negative than the measured ones. This layer's mean shift is negative from the blank and positive from the stack with no layer, so the calculation doesn't show which way it moves a threshold.", "threshold_shift_of_all_cells_V": {"mean": -0.132, "standard_error": 0.076, "cells": 128, "mean_from_the_stack_with_no_layer": 0.132}, "r2SCAN": {"vacuum_step_hafnia_less_silica_eV": -1.62, "slab_gap_eV": 1.574, "highest_filled_state_shares": {"Si": 0.02, "O": 0.91, "Hf": 0.0, "Lu": 0.06, "V": 0.01}, "lowest_empty_state_shares": {"Si": 0.0, "O": 0.26, "Hf": 0.03, "Lu": 0.0, "V": 0.7}, "threshold_shift_V": 0.379, "largest_force_left_eV_per_angstrom": 0.115, "dopants": {"Lu": {"effective_coordination_number": 5.15, "oxygen_bond_angstrom": 2.178, "share_of_its_oxygens_on_Si": 0.53, "share_of_its_oxygens_on_Hf": 0.41}, "V": {"effective_coordination_number": 4.01, "oxygen_bond_angstrom": 1.744, "share_of_its_oxygens_on_Si": 0.06, "share_of_its_oxygens_on_Hf": 0.69}}, "Si_O_Si_bridges": 40, "oxygens_on_one_Si": 16, "O_O_bonds": 0}, "structure_from_the_learned_potentials": {"cell_angstrom": [10.5, 10.5, 29.0], "elements": "Si Si O O O O Si Si O Si Si Si O O Si O O O O O Si Si Si O Si Si O O Si Si O Si O O O O O Si Si O O O O O O O O O O O Si O Si O O O Si O O O Si O O O O O O O O Si Si O O O O O Hf Hf Hf O O O Hf O O O O O Hf O Hf O Hf O O O O Hf O O Hf O Hf Hf Hf O O Hf Hf O Hf O O O O O Hf O O O O O Hf Hf Hf O Hf O Hf O O O O O O Hf O O O O O Hf O Hf O O O O O Lu O V O O Lu Lu V O O O O O O V Lu V O O", "tags": "111011101000100000101010100111110001000011100110010010100101111001100101112111111212122221212121122212221112112222121112212121122211112222221121111111111111111111111111", "positions_angstrom": [[1.302, 0.379, 12.227], [8.019, 1.105, 8.993], [2.038, 5.747, 9.386], [2.651, 1.291, 7.039], [2.472, 0.677, 13.382], [8.549, 8.933, 12.169], [4.755, 9.177, 12.299], [8.625, 1.405, 5.93], [5.994, 8.096, 12.201], [2.862, 2.906, 6.97], [1.826, 6.92, 8.322], [10.411, 3.842, 5.88], [3.775, 8.707, 13.508], [6.499, 3.457, 7.203], [7.624, 4.631, 7.247], [4.256, 3.054, 6.048], [7.015, 5.874, 6.423], [8.949, 10.359, 5.507], [5.368, 0.123, 12.68], [7.37, 8.236, 5.381], [9.308, 9.413, 13.536], [3.783, 0.12, 7.077], [2.905, 4.444, 9.759], [3.461, 9.398, 6.046], [7.521, 7.821, 11.631], [7.291, 8.768, 8.588], [8.755, 1.414, 7.573], [0.317, 9.839, 12.99], [9.439, 2.058, 11.321], [7.726, 3.789, 9.948], [0.409, 1.704, 11.884], [9.697, 4.864, 16.33], [2.096, 7.242, 5.176], [6.136, 8.044, 7.698], [7.091, 1.838, 5.444], [10.489, 4.586, 12.482], [9.135, 4.276, 6.793], [0.604, 6.722, 5.664], [6.324, 7.329, 6.234], [3.176, 3.6, 8.428], [2.106, 3.536, 13.638], [9.509, 8.226, 14.626], [7.112, 2.377, 9.429], [7.843, 4.937, 8.811], [9.776, 2.42, 5.298], [7.48, 7.986, 9.996], [1.79, 8.316, 9.208], [1.421, 3.504, 6.463], [3.222, 7.095, 7.499], [7.805, 6.406, 12.33], [3.409, 7.758, 6.021], [8.639, 8.682, 7.628], [5.195, 4.279, 11.583], [4.869, 7.239, 5.512], [4.017, 8.95, 10.859], [10.0, 7.893, 5.399], [8.78, 8.806, 5.98], [1.937, 10.403, 10.786], [7.026, 10.352, 8.835], [6.802, 4.174, 11.233], [1.561, 4.492, 12.379], [4.694, 3.067, 12.504], [2.098, 3.798, 10.99], [5.224, 0.85, 6.852], [3.758, 9.966, 8.538], [8.351, 2.316, 12.512], [4.453, 4.596, 10.199], [0.204, 5.249, 5.043], [0.657, 6.54, 7.281], [2.856, 9.416, 9.83], [5.748, 2.313, 6.331], [9.06, 0.887, 10.226], [8.419, 0.06, 14.202], [3.639, 2.086, 19.432], [7.942, 2.486, 23.952], [3.296, 3.604, 15.81], [7.555, 5.864, 18.481], [4.583, 4.148, 19.831], [7.783, 9.71, 18.714], [4.091, 9.322, 19.294], [9.038, 4.041, 15.16], [2.692, 5.991, 23.945], [10.335, 7.883, 19.776], [10.383, 2.489, 23.894], [5.574, 2.407, 14.916], [7.944, 5.985, 23.947], [2.685, 9.49, 23.949], [10.337, 7.742, 21.938], [9.088, 7.738, 23.524], [1.285, 1.262, 18.088], [6.501, 9.486, 22.424], [6.502, 7.799, 14.631], [9.089, 0.735, 23.526], [3.73, 6.205, 19.592], [7.614, 4.233, 22.135], [6.401, 0.855, 18.504], [1.133, 9.478, 20.241], [3.835, 0.737, 23.524], [5.087, 0.736, 21.94], [7.616, 0.734, 22.138], [10.344, 7.734, 16.311], [5.088, 7.735, 21.938], [3.835, 7.739, 23.521], [3.838, 4.238, 23.526], [2.799, 2.388, 17.548], [6.342, 9.573, 20.378], [1.047, 7.197, 18.175], [1.252, 5.991, 22.418], [2.992, 9.655, 15.063], [6.037, 6.404, 17.048], [6.502, 5.985, 22.423], [7.615, 7.738, 22.136], [5.087, 4.237, 21.941], [10.339, 0.737, 21.939], [1.085, 5.991, 20.331], [10.384, 5.99, 23.891], [0.148, 0.692, 19.667], [6.148, 2.632, 20.231], [2.011, 4.27, 18.582], [2.365, 7.742, 22.13], [2.367, 0.741, 22.133], [3.228, 1.034, 15.943], [6.501, 2.483, 22.424], [3.618, 2.306, 14.153], [1.249, 9.491, 22.419], [0.78, 2.513, 20.341], [4.914, 0.567, 19.817], [10.379, 9.491, 23.894], [1.252, 2.49, 22.421], [2.69, 2.49, 23.95], [6.736, 5.013, 14.287], [9.149, 6.084, 19.648], [7.21, 3.746, 17.832], [1.541, 8.597, 15.714], [5.126, 9.486, 23.892], [9.089, 4.235, 23.522], [5.132, 2.486, 23.898], [5.134, 5.99, 23.897], [7.937, 9.487, 23.957], [2.366, 4.24, 22.135], [6.995, 7.746, 18.982], [0.021, 4.329, 19.705], [10.338, 4.236, 21.936], [5.177, 7.777, 19.855], [8.79, 6.186, 16.825], [6.126, 5.616, 20.071], [0.493, 5.766, 15.792], [9.113, 9.508, 20.184], [2.232, 5.882, 12.829], [6.864, 1.244, 13.608], [9.523, 8.702, 17.91], [5.967, 8.004, 16.217], [9.238, 3.463, 10.461], [3.055, 6.151, 17.005], [2.428, 5.463, 14.855], [5.494, 4.25, 16.06], [2.345, 6.023, 18.449], [7.019, 9.148, 16.82], [4.432, 8.759, 16.212], [10.039, 4.13, 17.742], [4.563, 5.987, 14.82], [8.827, 1.119, 18.67], [4.648, 3.812, 17.959], [7.548, 2.476, 18.961], [8.597, 4.516, 13.104], [5.842, 6.309, 13.712], [8.634, 3.272, 19.929], [5.03, 5.722, 12.317]]}, "structure_after_r2SCAN": {"cell_angstrom": [10.5, 10.5, 29.0], "elements": "Si Si O O O O Si Si O Si Si Si O O Si O O O O O Si Si Si O Si Si O O Si Si O Si O O O O O Si Si O O O O O O O O O O O Si O Si O O O Si O O O Si O O O O O O O O Si Si O O O O O Hf Hf Hf O O O Hf O O O O O Hf O Hf O Hf O O O O Hf O O Hf O Hf Hf Hf O O Hf Hf O Hf O O O O O Hf O O O O O Hf Hf Hf O Hf O Hf O O O O O O Hf O O O O O Hf O Hf O O O O O Lu O V O O Lu Lu V O O O O O O V Lu V O O", "tags": "111011101000100000101010100111110001000011100110010010100101111001100101112111111212122221212121122212221112112222121112212121122211112222221121111111111111111111111111", "positions_angstrom": [[1.438, 0.46, 12.174], [8.038, 1.092, 8.988], [2.05, 5.742, 9.376], [2.651, 1.291, 7.039], [2.612, 0.795, 13.3], [8.75, 8.98, 12.066], [4.869, 9.25, 12.212], [8.625, 1.405, 5.93], [6.174, 8.253, 12.173], [2.862, 2.906, 6.97], [1.826, 6.92, 8.322], [10.411, 3.842, 5.88], [3.896, 8.78, 13.415], [6.499, 3.457, 7.203], [7.624, 4.631, 7.247], [4.256, 3.054, 6.048], [7.015, 5.874, 6.423], [8.949, 10.359, 5.507], [5.436, 0.225, 12.59], [7.37, 8.236, 5.381], [9.474, 9.448, 13.459], [3.783, 0.12, 7.077], [2.988, 4.487, 9.733], [3.461, 9.398, 6.046], [7.664, 7.907, 11.582], [7.291, 8.768, 8.588], [8.755, 1.414, 7.573], [0.462, 9.938, 12.954], [9.565, 2.063, 11.229], [7.795, 3.782, 9.926], [0.544, 1.765, 11.771], [10.054, 4.905, 16.155], [2.096, 7.242, 5.176], [6.136, 8.044, 7.698], [7.091, 1.838, 5.444], [10.679, 4.794, 12.307], [9.135, 4.276, 6.793], [0.604, 6.722, 5.664], [6.324, 7.329, 6.234], [3.176, 3.6, 8.428], [2.219, 3.651, 13.622], [9.716, 8.235, 14.498], [7.151, 2.37, 9.452], [7.843, 4.937, 8.811], [9.776, 2.42, 5.298], [7.56, 7.975, 9.963], [1.812, 8.307, 9.224], [1.421, 3.504, 6.463], [3.222, 7.095, 7.499], [7.915, 6.491, 12.312], [3.409, 7.758, 6.021], [8.639, 8.682, 7.628], [5.305, 4.44, 11.511], [4.869, 7.239, 5.512], [4.122, 8.943, 10.8], [10.0, 7.893, 5.399], [8.78, 8.806, 5.98], [2.046, 10.42, 10.762], [7.026, 10.352, 8.835], [6.913, 4.223, 11.212], [1.74, 4.586, 12.321], [4.762, 3.26, 12.44], [2.266, 3.797, 10.984], [5.224, 0.85, 6.852], [3.758, 9.966, 8.538], [8.528, 2.34, 12.455], [4.542, 4.736, 10.13], [0.204, 5.249, 5.043], [0.657, 6.54, 7.281], [2.907, 9.391, 9.82], [5.748, 2.313, 6.331], [9.127, 0.879, 10.183], [8.554, 0.056, 14.15], [3.995, 2.135, 19.267], [8.331, 2.565, 23.756], [3.6, 3.738, 15.689], [7.925, 5.916, 18.345], [4.877, 4.259, 19.674], [8.157, 9.804, 18.531], [4.51, 9.384, 19.07], [9.416, 4.06, 14.988], [3.082, 6.069, 23.749], [10.68, 7.966, 19.596], [10.773, 2.567, 23.698], [5.784, 2.469, 14.779], [8.333, 6.063, 23.75], [3.075, 9.568, 23.753], [10.727, 7.82, 21.742], [9.478, 7.816, 23.328], [1.62, 1.339, 17.918], [6.891, 9.564, 22.228], [6.842, 7.856, 14.541], [9.479, 0.814, 23.33], [4.108, 6.313, 19.44], [8.004, 4.311, 21.939], [6.765, 0.956, 18.293], [1.508, 9.55, 20.05], [4.225, 0.816, 23.328], [5.477, 0.814, 21.744], [8.006, 0.812, 21.942], [10.62, 7.782, 16.148], [5.478, 7.814, 21.741], [4.225, 7.817, 23.325], [4.228, 4.316, 23.33], [3.12, 2.482, 17.412], [6.729, 9.663, 20.183], [1.374, 7.28, 18.003], [1.642, 6.069, 22.222], [3.206, 9.778, 14.961], [6.282, 6.543, 17.053], [6.891, 6.063, 22.227], [8.005, 7.816, 21.94], [5.477, 4.315, 21.745], [10.729, 0.816, 21.742], [1.478, 6.079, 20.142], [10.774, 6.068, 23.695], [0.501, 0.765, 19.493], [6.523, 2.707, 20.041], [2.427, 4.362, 18.488], [2.755, 7.82, 21.934], [2.756, 0.819, 21.937], [3.501, 1.152, 15.817], [6.89, 2.562, 22.228], [3.777, 2.421, 14.033], [1.639, 9.569, 22.223], [1.148, 2.587, 20.162], [5.296, 0.637, 19.613], [10.769, 9.569, 23.698], [1.642, 2.568, 22.225], [3.08, 2.568, 23.754], [7.041, 5.056, 14.216], [9.544, 6.138, 19.478], [7.566, 3.796, 17.6], [1.758, 8.733, 15.599], [5.516, 9.564, 23.696], [9.478, 4.313, 23.326], [5.522, 2.564, 23.702], [5.524, 6.068, 23.701], [8.327, 9.565, 23.761], [2.756, 4.318, 21.939], [7.486, 7.798, 18.908], [0.402, 4.4, 19.518], [10.728, 4.314, 21.74], [5.602, 7.846, 19.638], [9.091, 6.184, 16.66], [6.481, 5.682, 19.902], [0.815, 5.855, 15.626], [9.493, 9.605, 20.01], [2.518, 5.944, 12.698], [7.02, 1.264, 13.521], [9.834, 8.77, 17.728], [6.165, 8.054, 16.094], [9.328, 3.469, 10.385], [3.378, 6.248, 16.876], [2.767, 5.594, 14.731], [5.785, 4.307, 15.912], [2.69, 6.14, 18.332], [7.186, 9.182, 16.762], [4.643, 8.84, 16.051], [10.474, 4.182, 17.55], [4.911, 6.115, 14.757], [9.188, 1.201, 18.501], [5.012, 3.881, 17.83], [7.888, 2.559, 18.762], [8.819, 4.537, 12.988], [6.197, 6.393, 13.608], [8.99, 3.392, 19.7], [5.262, 5.886, 12.246]]}, "run_times": ["melt and quench of 2 cells with the learned potential PET-MAD, 64 runs (168 atoms): 2,407 to 5,410 s each on 4 vCPUs (AMD EPYC, Intel Xeon).", "r²SCAN relaxation, 128 runs (168 atoms): 108 to 1,601 s each on 16 vCPUs (AMD EPYC, Intel Xeon).", "HSE06 single point, 4 runs (168 atoms): 664 to 1,218 s each on 16 vCPUs (AMD EPYC, Intel Xeon)."]}